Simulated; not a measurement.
{"formula": "CaMg9Pd3", "space_group": "C2/m", "property": "electric field gradients and quadrupole couplings", "method": {"name": "r²SCAN", "program": "our DFT code", "known_error": "In our tests on 74 crystals, 83 quadrupole couplings of various elements lay typically 10% from the measured ones, and within 25% four times in five, though small ones can be far off."}, "notes": ["The gradients are for atoms at rest. Vzz is the tensor's principal value of largest size. A coupling is the size of eQVzz/h, for the isotope's tabulated quadrupole moment Q (Stone, IAEA, INDC(NDS)-0833, 2021). A site's number counts its element's sites in the structure's order."], "caution": "Some of these results are doubtful; see the notes after them.", "structure": {"cell": {"a": 5.642, "b": 13.855, "c": 7.3, "beta": 112.48}, "sites": [["Ca", "2a", 0, 0, 0], ["Mg", "2c", 0, 0, 0.5], ["Mg", "8j", 0.0939, 0.3866, 0.2143], ["Mg", "8j", 0.1688, 0.1765, 0.327], ["Pd", "2d", 0, 0.5, 0.5], ["Pd", "4e", 0.25, 0.25, 0]], "relaxed_in": "r²SCAN", "starting_structure": "a calculated one from the Alexandria database"}, "values": {"sites": {"Ca": {"Vzz_1e21_V_per_m2": 0.5, "asymmetry": 0.32, "isotope": "43Ca", "quadrupole_coupling_size_MHz": 0.497, "highest_NQR_line_MHz": 0.105}, "Mg1": {"Vzz_1e21_V_per_m2": -1.46, "asymmetry": 0.27, "Vzz_axis": "towards a neighbouring Pd", "isotope": "25Mg", "quadrupole_coupling_size_MHz": 7.04, "highest_NQR_line_MHz": 2.08}, "Mg2": {"Vzz_1e21_V_per_m2": -1.7, "asymmetry": 0.61, "Vzz_axis": "at 37° to its shortest bond (to Pd)", "isotope": "25Mg", "quadrupole_coupling_size_MHz": 8.2, "highest_NQR_line_MHz": 2.31}, "Mg3": {"Vzz_1e21_V_per_m2": -1.28, "asymmetry": 0.91, "Vzz_axis": "at 38° to its shortest bond (to Pd)", "isotope": "25Mg", "quadrupole_coupling_size_MHz": 6.14, "highest_NQR_line_MHz": 1.65}, "Pd1": {"Vzz_1e21_V_per_m2": -0.61, "asymmetry": 0.19, "isotope": "105Pd", "quadrupole_coupling_size_MHz": 9.73, "highest_NQR_line_MHz": 2.9}, "Pd2": {"Vzz_1e21_V_per_m2": -9.91, "asymmetry": 0.23, "isotope": "105Pd", "quadrupole_coupling_size_MHz": 158, "highest_NQR_line_MHz": 47.0}}}, "ground_state": {"method": "r²SCAN", "program": "our DFT code", "energy_above_hull_meV_per_atom": 38, "magnetic_order": "none"}, "notes_on_the_results": {"notes": ["The gradient at Pd1 and Pd2 is what is left of large parts that cancel. In our repeats of gradients over 0.3 × 10²¹ V/m² that passed our other checks, our DFT code's and VASP's sizes differed by over a quarter at 3 of 36 sites of Pd and 12 of 55 of Pt.", "At Ca, Pd1 and Pd2, a coarser mesh of k-points may change the gradient by up to a quarter, or by 0.04 × 10²¹ V/m² where it is small.", "Where the asymmetry is near 1, Vzz's sign and axis say little."]}, "run_times": {"this_property": ["Our DFT code, r²SCAN single point with electric field gradients, 2 runs (13 atoms): 14 s (375 k-points) and 26 s (756 k-points) on 16 vCPUs (AMD EPYC)."]}}